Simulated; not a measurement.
{"formula": "TlCu2AsBr6", "space_group": "R-3", "property": "effective masses", "method": {"name": "r²SCAN+rVV10 without spin–orbit coupling or phonons, as the bare bands' conductivity masses, averaged over each edge's carriers at 300 K", "program": "The DFT code and BoltzTraP2 26.3.1", "known_error": "We have no test on bands as narrow as its holes', whose masses depend strongly on the functional, and whose real carriers often hop as small polarons, while in our tests the electrons' masses of 12 semiconductors were 8% off HSE06's."}, "notes": ["A carrier's mass is the harmonic mean over directions.", "The distance to the next band is the least at one k-point, among the states within 0.1 eV of the edge.", "Spin–orbit coupling on its heavy atoms can change the masses markedly.", "Coordinates of k are in the reciprocal axes of the conventional cell.", "The remaining notes are on the crystal's structure and ground state.", "r²SCAN binds monovalent Cu in halides too weakly against divalent Cu and the metal, by 0.3 to 0.5 eV for each Cu atom in our tests against measurement. So it makes the real CuCl, CuBr and CuI unstable, and halides with less Cu too stable.", "r²SCAN+rVV10 puts Cu's and Ag's filled d levels too high, so such a compound's gap is typically 1 to 2 eV too narrow, and can close.", "With spin–orbit coupling a gap in r²SCAN+rVV10 is usually too narrow, so it needn't be nearer the real one than the gap without."], "structure": {"cell": {"a": 7.08, "c": 20.605}, "sites": [["Tl", "3a", 0, 0, 0], ["Cu", "6c", 0, 0, 0.2316], ["As", "3b", 0, 0, 0.5], ["Br", "18f", 0.0136, 0.373, 0.0916]], "relaxed_in": "r²SCAN+rVV10", "starting_structure": "a calculated one from the Alexandria database"}, "values": {"electron_mass_mₑ": 0.54, "electron_masses_by_direction_mₑ": {"in the ab plane": 0.47, "along c": 0.75}, "electron_density_of_states_mass_mₑ": 0.68, "effective_density_of_conduction_states_at_300_K_per_cm3": 1.4e+19, "conduction_bottom_at": "Γ", "distance_to_the_next_conduction_band_eV": 0.25, "hole_mass_mₑ": 4.4, "hole_masses_by_direction_mₑ": {"in the ab plane": 3.4, "along c": 11}, "hole_density_of_states_mass_mₑ": 15, "effective_density_of_valence_states_at_300_K_per_cm3": 1.5e+21, "valence_top_at": "zone-boundary point k = (0, 0.5, 1)", "distance_to_the_next_valence_band_eV": 0.0}, "ground_state": {"method": "r²SCAN+rVV10", "program": "dft", "energy_above_hull_meV_per_atom": 86, "magnetic_order": "none"}, "notes_on_the_results": {"notes": ["The valence band comes within 0.02 eV of its top at Γ too."]}, "run_times": {"this_property": ["r²SCAN+rVV10 single point with band energies, 2 runs (10 atoms, 50 k-points): 7 s (bands at 1 k-point) and 14 s (bands at 36 k-points) on 4 vCPUs (Intel Xeon).", "r²SCAN+rVV10 single point with band energies, 5 runs (10 atoms, 50 k-points): from 13 s (bands at 69 k-points) to 25 s (bands at 320 k-points) on 16 vCPUs (Intel Xeon), summing to 94 s.", "BoltzTraP2, band interpolation and Boltzmann transport (10 atoms, 8 bands, 604 irreducible k-points): 26 s on 4 vCPUs (AMD EPYC).", "Together these used 28 vCPU-minutes."]}}